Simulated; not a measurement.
{"formula": "BaRhBN", "space_group": "P4/nmm", "property": "orbital make-up of the electronic states", "method": {"name": "r²SCAN, with Löwdin's projections of the states", "program": "our DFT code", "known_error": "In our tests on 61 crystals, our DFT code and VASP agreed within 0.05 eV on a centre and 1 point on a share nine times in ten, but another choice of orbitals often changes a share by 10 to 60% of itself, and typically moves a centre by 0.1 eV, or by 0.3 for an early metal's d and 0.7 for a metal's p."}, "notes": ["Our DFT code projects the states on free atoms' orbitals, made orthogonal by Löwdin's method, and our own script averages over energy, so counts and shares are approximate.", "A shell's centre is the mean energy of the middle 80% of its filled states, over all its element's atoms, and its marks are the means around their 10% and 90% points. Its count includes its share of the bonds, so a formally empty shell has one too.", "What a shell has below the lowest energy that is counted, as in the 2s bands of N, O and F, is left out, so its count can be short.", "Energies are from the Fermi level, and states are counted down to −12 eV, or −17 for Ba 5p. A shell may have gaps between its marks, so its centre is a mean and needn't be a level. Weight in a distant band can pull a mark far out, and the centre too.", "Densities of states are of both spins, and are converged to about 5%, except beside narrow peaks and in dips. Those at the Fermi level are averaged over about 0.1 eV, so beside a steep edge they take in its tail.", "The rest of the states lies in shells that aren't named, such as most elements' outer s, or in no orbital, as between the atoms. Most metals' empty p shells aren't projected on, so their neighbours' counts and shares take in part of that weight.", "The empty d shell of Ba is projected on for the shares, and not for the counts.", "The d shell of Ba is wide enough to take in part of the neighbours' states, so its weight at the Fermi level can be too high.", "These states are calculated without spin–orbit coupling, which would split Ba 5p."], "structure": {"origin_choice": 2, "cell": {"a": 3.929, "c": 8.245}, "sites": [["Ba", "2c", 0.25, 0.25, 0.3316], ["Rh", "2a", 0.75, 0.25, 0], ["B", "2c", 0.25, 0.25, 0.8558], ["N", "2c", 0.25, 0.25, 0.6889]], "relaxed_in": "r²SCAN", "starting_structure": "a calculated one from the Alexandria database"}, "values": {"filled_shells": {"Ba 5p": {"electrons_per_atom": 5.9, "centre_eV": -12.21, "lower_mark_eV": -13.1, "upper_mark_eV": -10.7}, "Rh 4d": {"electrons_per_atom": 8.3, "centre_eV": -1.78, "lower_mark_eV": -4.4, "upper_mark_eV": -0.3}, "B 2p": {"electrons_per_atom": 2.0, "centre_eV": -3.69, "lower_mark_eV": -5.8, "upper_mark_eV": -2.2}, "N 2p": {"electrons_per_atom": 4.3, "centre_eV": -2.57, "lower_mark_eV": -4.9, "upper_mark_eV": -0.4}}, "states_at_the_fermi_level_per_eV_per_atom": 0.52, "mean_states_per_eV_per_atom_in_ranges_from_the_fermi_level": {"−1.5 to 0 eV": 0.99, "−0.3 to 0 eV": 0.88, "0 to 0.3 eV": 0.29, "0 to 1.5 eV": 0.16}, "shares_at_the_fermi_level_percent": {"Rh 4d": 61, "N 2p": 24, "Ba 5d": 5, "B 2p": 4, "the rest": 7}, "states_at_the_fermi_level_per_eV_per_atom_of_its_element": {"Ba 5d": 0.1, "Rh 4d": 1.26, "B 2p": 0.079, "N 2p": 0.5}}, "ground_state": {"method": "r²SCAN", "program": "our DFT code", "energy_above_hull_meV_per_atom": 97, "magnetic_order": "none"}, "notes_on_the_results": {"notes": ["Within 1.5 eV of the Fermi level the density of states, per eV and atom and averaged over about 0.1 eV, is highest (1.63) at −0.85 eV. It stays above half of that from −1.08 to −0.12 eV. Within 1.5 eV of the Fermi level it is lowest (0.095) at +1.10 eV."]}, "run_times": {"this_property": ["Our DFT code, r²SCAN single point with density of states, 2 runs (8 atoms, 405 k-points, 2,312-point k-mesh for the density of states): 14 to 20 s each on 16 vCPUs (Intel Xeon).", "Of these, the runs added for the analysis of the shells (methods run: r²SCAN) used 3.7 vCPU-minutes.", "Of these, the runs added for the analysis of the Fermi level (methods run: r²SCAN) used 5.3 vCPU-minutes.", "A calculation may also rest on runs that weren't added for it."]}}